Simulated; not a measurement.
{"formula": "Zn2GeS4", "space_group": "I-42m", "property": "elastic stiffness", "method": {"name": "r²SCAN, from the stresses under strains of about 1% with the atoms relaxed, at 0 K", "program": "dft", "known_error": "In our tests of r²SCAN on semiconductors and insulators without moments, the bulk modulus was typically 6% from the measured one (167 crystals), and the shear modulus 4%, mostly too high (57)."}, "notes": ["The constants are the independent ones, in Voigt's notation, with x along a and y in the plane of a and b.", "The first three moduli are a polycrystal's, as Hill's means of Reuss's and Voigt's bounds, and they give the sound speeds and the Debye temperature. The hydrostatic bulk modulus is a single crystal's, in the limit of zero pressure. The minimum conductivity is Cahill's estimate of what vibrations alone would carry in the same solid fully disordered, at high temperature, and isn't the crystal's.", "An elastically stable crystal can still have unstable vibrations.", "The remaining notes are on the crystal's structure and ground state.", "The gap in r²SCAN is typically 20 to 30% too narrow, by our tests."], "values": {"bulk_modulus_GPa": 47.6, "shear_modulus_GPa": 27.5, "young_modulus_GPa": 69.1, "poisson_ratio": 0.26, "elastically_stable": true, "elastic_constants_GPa": {"C11": 69.7, "C12": 26.7, "C13": 41.7, "C33": 73.5, "C44": 42.7, "C66": 32.5}, "density_g_per_cm3": 3.7, "hydrostatic_bulk_modulus_GPa": 47.1, "bulk_modulus_bounds_GPa": [47.1, 48.1], "shear_modulus_bounds_GPa": [24.5, 30.4], "universal_anisotropy_index": 1.2, "bulk_over_shear_modulus": 1.73, "young_moduli_along_x_y_z_GPa": [45.8, 45.8, 37.4], "linear_compressibilities_along_x_y_z_per_TPa": [8.81, 8.81, 3.6], "longitudinal_sound_speed_km_per_s": 4.77, "transverse_sound_speed_km_per_s": 2.72, "mean_sound_speed_km_per_s": 3.03, "debye_temperature_K": 325, "minimum_lattice_thermal_conductivity_W_per_m_K": 0.74}, "structure": {"cell": {"a": 5.458, "c": 9.984}, "sites": [["Zn", "4d", 0, 0.5, 0.25], ["Ge", "2a", 0, 0, 0], ["S", "8i", 0.2444, 0.2444, 0.1179]], "relaxed_in": "r²SCAN", "starting_structure": "a calculated one from the Materials Project"}, "ground_state": {"method": "r²SCAN", "program": "dft", "energy_above_hull_meV_per_atom": 7, "magnetic_order": "none"}, "run_times": {"this_property": ["r²SCAN relaxation in a fixed cell for the elastic constants, 2 runs (7 atoms, 147 k-points, 5 steps): 11 to 24 s each on 16 vCPUs.", "r²SCAN relaxation in a fixed cell for the elastic constants, 3 runs (7 atoms, 147 k-points): from 15 s (2 steps) to 53 s (4 steps) on 4 vCPUs, summing to 1.7 min.", "Together these used 16 vCPU-minutes."]}}